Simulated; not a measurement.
{"formula": "Cu9S5", "space_group": "R-3m", "property": "plasma frequency and Fermi velocity", "method": {"name": "r²SCAN", "program": "The DFT code and BoltzTraP2 26.3.1", "known_error": "In our tests on 28 metals, its plasma frequencies missed the measured ones by 13% in the median and were mostly too high, most of all in the magnets Fe and FeSn, at 1.7 and 2.6 times the measured."}, "notes": ["BoltzTraP2 interpolated the bands from 280 irreducible k-points. The sums over the Fermi surface are at 300 K, without spin–orbit coupling. The plasma frequency is Drude's, unscreened. All electrons are taken to have one mean free path λ, which isn't calculated. Correlations that make electrons heavier are left out."], "caution": "The crystal's structure or ground state is in some doubt; see the notes after the results.", "values": {"plasma_frequency_eV": 2.11, "rms_fermi_velocity_1e5_m_per_s": 2.74, "resistivity_times_mean_free_path_1e-16_ohm_m2": 31.6, "lowest_plasma_frequency_eV": 1.29, "highest_plasma_frequency_eV": 2.41, "resistivity_times_mean_free_path_along_best_axis_1e-16_ohm_m2": 24.5, "resistivity_times_mean_free_path_along_worst_axis_1e-16_ohm_m2": 75.5}, "structure": {"cell": {"a": 3.853, "c": 48.072}, "sites": [["Cu", "3a", 0, 0, 0], ["Cu", "6c", 0, 0, 0.1481], ["Cu", "6c", 0, 0, 0.2517], ["Cu", "6c", 0, 0, 0.3625], ["Cu", "6c", 0, 0, 0.449], ["S", "3b", 0, 0, 0.5], ["S", "6c", 0, 0, 0.1], ["S", "6c", 0, 0, 0.2986]], "relaxed_in": "r²SCAN", "starting_structure": "a calculated one from the Materials Project"}, "ground_state": {"method": "r²SCAN", "program": "dft", "energy_above_hull_meV_per_atom": 70, "magnetic_order": "none"}, "notes_on_the_results": {"notes": ["The plasma frequency is 2.41 eV in the ab plane and 1.29 along c, with a root mean square of 2.11.", "The resistivity times λ is 24.5 × 10⁻¹⁶ Ω m² in the ab plane and 75.5 along c, with a harmonic mean of 31.6.", "The remaining notes are on the crystal's structure and ground state.", "Learned potentials relaxed some other structures of this formula and put them higher, and DFT didn't calculate them, so one may still be lower."]}, "run_times": {"this_property": ["r²SCAN single point with band energies (14 atoms, 200 k-points, bands at 40 k-points): 18 s on 4 vCPUs (AMD EPYC).", "r²SCAN single point with band energies, 4 runs (14 atoms, 200 k-points): from 11 s (bands at 132 k-points) to 20 s (bands at 280 k-points) on 16 vCPUs (AMD EPYC), summing to 66 s.", "BoltzTraP2, band interpolation and Boltzmann transport, 3 runs (14 atoms, 11 bands): from 3 s (40 irreducible k-points) to 4 s (280 irreducible k-points) on 4 vCPUs (Intel Xeon), summing to 10 s.", "Together these used 19 vCPU-minutes."]}}